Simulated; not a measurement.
{"formula": "SrHfPt2", "space_group": "P4/mmm", "property": "orbital make-up of the electronic states", "method": {"name": "r²SCAN, with Löwdin's projections of the states", "program": "our DFT code", "known_error": "In our tests on 61 crystals, our DFT code and VASP agreed within 0.05 eV on a centre and 1 point on a share nine times in ten, but another choice of orbitals often changes a share by 10 to 60% of itself, and typically moves a centre by 0.1 eV, or by 0.3 for an early metal's d and 0.7 for a metal's p."}, "notes": ["Our DFT code projects the states on free atoms' orbitals, made orthogonal by Löwdin's method, and our own script averages over energy, so counts and shares are approximate.", "A shell's centre is the mean energy of the middle 80% of its filled states, over all its element's atoms, and its marks are the means around their 10% and 90% points. Its count includes its share of the bonds, so a formally empty shell has one too.", "Energies are from the Fermi level, and states are counted down to −12 eV, or −17 for Hf 5d. A shell may have gaps between its marks, so its centre is a mean and needn't be a level. Weight in a distant band can pull a mark far out, and the centre too.", "Densities of states are of both spins, and are converged to about 5%, except beside narrow peaks and in dips. Those at the Fermi level are averaged over about 0.1 eV, so beside a steep edge they take in its tail.", "The rest of the states lies in shells that aren't named, such as most elements' outer s, or in no orbital, as between the atoms. Most metals' empty p shells aren't projected on, so their neighbours' counts and shares take in part of that weight.", "The empty d shell of Sr is projected on for the shares, and not for the counts.", "The d shell of Sr is wide enough to take in part of the neighbours' states, so its weight at the Fermi level can be too high.", "These states are calculated without spin–orbit coupling, which would split Hf 5d and Pt 5d."], "structure": {"cell": {"a": 3.387, "c": 7.47}, "sites": [["Sr", "1a", 0, 0, 0], ["Hf", "1b", 0, 0, 0.5], ["Pt", "2h", 0.5, 0.5, 0.3066]], "relaxed_in": "r²SCAN", "starting_structure": "a calculated one from the Alexandria database"}, "values": {"filled_shells": {"Hf 5d": {"electrons_per_atom": 3.0, "centre_eV": -3.42, "lower_mark_eV": -5.5, "upper_mark_eV": -0.4}, "Pt 5d": {"electrons_per_atom": 9.1, "centre_eV": -3.51, "lower_mark_eV": -5.0, "upper_mark_eV": -2.1}}, "states_at_the_fermi_level_per_eV_per_atom": 0.49, "mean_states_per_eV_per_atom_in_ranges_from_the_fermi_level": {"−1.5 to 0 eV": 0.4, "−0.3 to 0 eV": 0.59, "0 to 0.3 eV": 0.48, "0 to 1.5 eV": 0.55}, "shares_at_the_fermi_level_percent": {"Hf 5d": 37, "Sr 4d": 21, "Pt 5d": 18, "the rest": 24}, "states_at_the_fermi_level_per_eV_per_atom_of_its_element": {"Sr 4d": 0.41, "Hf 5d": 0.74, "Pt 5d": 0.18}}, "ground_state": {"method": "r²SCAN", "program": "our DFT code", "energy_above_hull_meV_per_atom": 59, "magnetic_order": "none"}, "notes_on_the_results": {"notes": ["Within 1.5 eV of the Fermi level the density of states, per eV and atom and averaged over about 0.1 eV, is highest (0.83) at the upper end of that range. Within 1.5 eV of the Fermi level it is lowest (0.22) at −1.10 eV."]}, "run_times": {"this_property": ["Our DFT code, r²SCAN single point with density of states, 2 runs (4 atoms, 605 k-points, 3,249-point k-mesh for the density of states): 27 to 29 s each on 4 vCPUs (AMD EPYC).", "Of these, the runs added for the analysis of the shells (methods run: r²SCAN) used 1.9 vCPU-minutes.", "Of these, the runs added for the analysis of the Fermi level (methods run: r²SCAN) used 1.8 vCPU-minutes.", "A calculation may also rest on runs that weren't added for it."]}}